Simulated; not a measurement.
{"kind": "a ferroelectric domain wall's energy and its barrier to moving", "material": "KNbO₃", "phase": "the tetragonal perovskite (P4mm), whose non-polar parent is cubic", "condition": "a bulk crystal strained across its polar axis, by −2% in both directions, with c relaxed, as in a film", "wall": "180° wall on (110)", "method": "Plane-wave PAW DFT at 0 K, with no applied field and no zero-point energy, in our DFT code, whose builds are named with the runs below. The main method is r²SCAN+rVV10, on whose forces the structures were relaxed. The periodic cell has 55 sites and two walls, and is 30 Å long. Its first two vectors are the single domain's, and its third was free, under that domain's own stress, so that the energies are enthalpies. The two domains were joined at a plane and relaxed, from 2 starts. The learned potential PET-MAD then relaxed 15 shaken or shifted copies of one wall, and found no other low form that passed our tests. The step is a climbing elastic band of 5 images, on which one wall moves by 2.75 Å to its next like place, everywhere at once. PET-MAD relaxed 2 starting paths, and DFT 1 of them, with steps that the potential proposed. All that was done again in r²SCAN and PBEsol, each from its own relaxed crystal. The values in LDA and HSE06 are single points on the main method's structures, which tend to agree better than separate relaxations would. In one test such points' barriers in the LDA and HSE06 changed by 15 mJ/m² with the cell's length, or about a fifth of a typical 180° wall's. Our DFT code's energies are on a 6×4×1 k-mesh through Γ, where the relaxations had it shifted, at a cutoff of 540 eV (510 in HSE06). Its search for lower electronic states was on for each of those points, which were closed shells, without spin. A real wall moves far more easily, by small nuclei and with the help of heat.", "numerical_checks": "In a few early wurtzites and PbTiO₃, VASP's wall energies and barriers on the same structures lay within 3% of these. In 19 walls a search three times as wide changed no energy by over 0.1%, and lowered no barrier by over 3.4 mJ/m² (7%). In short cells of 17 wurtzites and PbTiO₃ the RPA's wall energies lay 3 to 14% over r²SCAN's, and its barriers within 9%. In AgI, CuI and CuBr its energies were 25 to 290% higher, and its barriers up to 41%. In nine fluorites its energies lay within 3%, but for the Pbca wall's, which were about 10 mJ/m² (35 to 71%) lower, and its barriers were up to 54% higher. In longer cells GaN's values moved by under 1%, and the energy and barrier of PbTiO₃'s 90° wall by 1.5 and 11%.", "series": ["The 180° wall on (110), in bulk KNbO₃ that is strained across its polar axis, changing the biaxial strain"], "lab_check": "No measured barrier or binding energy was found, nor any directly measured wall energy, so those are unchecked. The check on walls' widths was missed. In the main method PbTiO₃'s 90° wall has a width 2ξ of 3.5 Å, against 10 to 15 Å imaged at room temperature (65 to 77% less), and its energy of 70 mJ/m² is 40% above an estimate from those images (both as quoted in arXiv:cond-mat/0109257). Its 180° wall on SrTiO₃'s lattice goes from −90% to +90% in 1.4 cells, against 2 to 3 (arXiv:2209.01912). BaTiO₃'s 90° wall couldn't be compared, since its unstrained tetragonal phase is unstable at 0 K. PbTiO₃'s c/a is 1.086 in the main method and 1.167 in plain r²SCAN, against 1.064 at room temperature (2 and 10% more; doi:10.1107/S2052520616005114). Fe paired with an oxygen vacancy pins walls more than Nb does, as the hardening of PZT suggests (PMC5458888).", "doubts": ["Some of these results are doubtful; see the notes after them."], "wall_energy_mJ_per_m2": {"r²SCAN+rVV10": 30.3, "r²SCAN": 35.4, "PBEsol": 30.0, "LDA": 30.5, "HSE06": 28.8}, "barrier_to_one_step_mJ_per_m2": {"r²SCAN+rVV10": 113.1, "r²SCAN": 174.8, "PBEsol": 113.5, "LDA": 108.1, "HSE06": 142.8}, "agreement": "The methods agree on the sign of the wall's energy, and span 19% of the largest value. The methods agree on the sign of the barrier, and span 38% of the largest value.", "frame": "The wall lies in the xy plane, with the domain A above it and B below, and a step moves it upwards, so that B grows. From the non-polar parent, A's cations are shifted against its anions towards +x, and B's towards −x, and at a 90° wall both towards +z as well. A row is a line of atoms along x.", "in_r²SCAN+rVV10": {"single_domain": {"lattice_Å": {"a": 3.891, "c": 4.181}, "tensile_stress_GPa": {"a": -7.6, "c": 0.0}, "change_of_polarisation_as_the_wall_passes_by_Berry_phases_µC_per_cm2": 105.1}, "expansion_across_the_wall_pm": 1, "offset_of_A's_Nb_lattice_from_B's_along_x_and_y_pm": [37, 0], "width_2ξ_of_a_tanh_profile_Å": 2.9, "largest_polar_shift_along_y_in_the_wall_Å": 0.0, "rows_across_the_wall": {"columns": "element, height above the wall (Å), shift along x (Å) from the middle of its 12 or 6 oxygens", "rows": ["K -6.9 -0.164", "Nb -6.9 -0.248", "K -4.1 -0.166", "Nb -4.1 -0.245", "K -1.4 -0.085", "Nb -1.4 -0.234", "K 1.4 0.085", "Nb 1.4 0.234", "K 4.1 0.166", "Nb 4.1 0.245", "K 6.9 0.165", "Nb 6.9 0.247"]}, "bonds_and_charges": {"about": "An ion's neighbours are the counter-ions within 1.27 times the mean of its three shortest bonds.", "in_a_domain": {"K": {"ions_by_number_of_neighbours": {"12": 1}, "shortest_mean_longest_bond_Å": [2.741, 2.824, 2.975], "least_and_most_Bader_charge": [0.83, 0.83]}, "Nb": {"ions_by_number_of_neighbours": {"6": 1}, "shortest_mean_longest_bond_Å": [1.834, 2.004, 2.347], "least_and_most_Bader_charge": [2.85, 2.85]}, "O": {"least_and_most_Bader_charge": [-1.24, -1.2]}}, "within_2.9_Å_of_the_wall": {"O": {"least_and_most_Bader_charge": [-1.25, -1.2]}, "K": {"ions_by_number_of_neighbours": {"12": 2}, "shortest_mean_longest_bond_Å": [2.754, 2.823, 2.936], "least_and_most_Bader_charge": [0.83, 0.83]}, "Nb": {"ions_by_number_of_neighbours": {"6": 2}, "shortest_mean_longest_bond_Å": [1.839, 2.004, 2.342], "least_and_most_Bader_charge": [2.85, 2.85]}}, "the_same_at_the_top_of_the_step": {"K": {"ions_by_number_of_neighbours": {"12": 3}, "shortest_mean_longest_bond_Å": [2.742, 2.824, 2.966], "least_and_most_Bader_charge": [0.83, 0.83]}, "Nb": {"ions_by_number_of_neighbours": {"6": 3}, "shortest_mean_longest_bond_Å": [1.835, 2.002, 2.345], "least_and_most_Bader_charge": [2.85, 2.89]}, "O": {"least_and_most_Bader_charge": [-1.27, -1.19]}}}, "step": {"wall's_area_in_the_cell_Å2": 23.0, "images'_energies_meV": [0, 15, 98, 162, 107, 19, 0], "share_of_the_step's_dipole_by_formal_charges": [0.0, 0.11, 0.3, 0.5, 0.68, 0.87, 1.0], "furthest_move": "Nb, by 0.39 Å"}}, "in_r²SCAN": {"lattice_Å": {"a": 3.896, "c": 4.248}, "tensile_stress_GPa": {"a": -6.7, "c": 0.0}, "change_of_polarisation_as_the_wall_passes_by_Berry_phases_µC_per_cm2": 115.3, "width_2ξ_Å": 2.9}, "in_PBEsol": {"lattice_Å": {"a": 3.89, "c": 4.187}, "tensile_stress_GPa": {"a": -7.0, "c": 0.0}, "change_of_polarisation_as_the_wall_passes_by_Berry_phases_µC_per_cm2": 107.0, "width_2ξ_Å": 2.9}, "band_edges": {"about": "On the k-mesh, with the potentials lined up in the middles of the domains.", "r²SCAN+rVV10": {"gap_of_a_single_domain_eV": 2.152, "gap_of_the_cell_with_walls_eV": 2.138, "shifts_of_its_valence_and_conduction_edges_eV": [0.0, -0.01]}, "HSE06": {"gap_of_a_single_domain_eV": 3.08, "gap_of_the_cell_with_walls_eV": 3.065, "shifts_of_its_valence_and_conduction_edges_eV": [0.0, -0.01]}}, "structure_in_r²SCAN+rVV10": {"about": "The atoms within 5.5 Å of the plane where the domains were joined, in Å.", "cell": [[4.181, 0.0, 0.0], [0.0, 5.503, 0.0], [0.0, 2.751, 30.286]], "atoms": ["K -0.123 2.648 -4.130", "Nb 1.889 -0.103 -4.130", "O 0.055 -0.103 -4.130", "O 2.127 4.025 -2.751", "O 2.127 1.271 -2.751", "K -0.073 -0.103 -1.377", "Nb 1.876 2.648 -1.379", "O 0.037 2.648 -1.382", "O 2.075 1.272 0.003", "O 2.075 4.024 0.003", "K 0.042 2.648 1.383", "Nb 2.273 5.399 1.385", "O -0.069 5.399 1.388", "O 2.023 4.022 2.757", "O 2.023 1.274 2.757", "K 0.092 5.399 4.135", "Nb 2.260 2.648 4.135", "O -0.086 2.648 4.136"]}, "notes_on_the_results": {"doubts": ["In r²SCAN+rVV10: The band didn't fully converge, and the largest force at its top is 0.01 eV/Å.", "In r²SCAN: The band didn't fully converge, and the largest force at its top is 0.01 eV/Å.", "In PBEsol: The band didn't fully converge, and the largest force at its top is 0.02 eV/Å."]}, "run_times": ["r²SCAN+rVV10 relaxation of the unit cell in our DFT code, with starts or steps proposed by the learned potential PET-MAD, and its Berry phases, 2 runs (5 atoms): 40 to 42 s each on 8 vCPUs (AMD EPYC).", "r²SCAN+rVV10 relaxations and elastic bands of a clean wall in our DFT code, with starts or steps proposed by the learned potential PET-MAD (55 atoms): 1,029 s on 8 vCPUs (AMD EPYC).", "r²SCAN+rVV10 single points in our DFT code, with a search for lower electronic states (55 atoms): 391 s on 16 vCPUs (Intel Xeon).", "LDA single points in our DFT code, with a search for lower electronic states (55 atoms): 32 s on 16 vCPUs (AMD EPYC).", "HSE06 single points in our DFT code, with a search for lower electronic states (55 atoms): 41 s on one H200.", "r²SCAN relaxation of the unit cell in our DFT code, with starts or steps proposed by the learned potential PET-MAD, and its Berry phases, 2 runs (5 atoms): 39 to 54 s each on 8 vCPUs (AMD EPYC).", "r²SCAN relaxations and elastic bands of a clean wall in our DFT code, with starts or steps proposed by the learned potential PET-MAD (55 atoms): 1,225 s on 8 vCPUs (AMD EPYC).", "r²SCAN single points in our DFT code, with a search for lower electronic states (55 atoms): 160 s on 16 vCPUs (AMD EPYC).", "PBEsol relaxation of the unit cell in our DFT code, with starts or steps proposed by the learned potential PET-MAD, and its Berry phases, 2 runs (5 atoms): 42 to 43 s each on 8 vCPUs (AMD EPYC).", "PBEsol relaxations and elastic bands of a clean wall in our DFT code, with starts or steps proposed by the learned potential PET-MAD (55 atoms): 931 s on 8 vCPUs (AMD EPYC).", "PBEsol single points in our DFT code, with a search for lower electronic states (55 atoms): 40 s on 16 vCPUs (AMD EPYC)."]}